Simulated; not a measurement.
{"formula": "BaSrSiO4", "space_group": "P2_12_12_1", "property": "piezoelectric response", "method": {"name": "r²SCAN, from the Berry phases and stresses of strained cells, the Born charges and the vibrations at Γ, at 0 K", "program": "dft", "known_error": "In our tests of r²SCAN on three crystals like wurtzite, d₃₃ was 2 to 20% from the measured one, and a soft crystal's coefficients, or those whose electrons' and atoms' parts largely cancel, can be much further off."}, "notes": ["The coefficients are the independent ones of one domain, in Voigt's notation, with x along a and y in the plane of a and b. e is for a held strain, and d for a free crystal. Both change sign in the inverted crystal.", "The remaining notes are on the crystal's structure and ground state.", "The gap in r²SCAN is typically 20 to 30% too narrow, by our tests."], "values": {"largest_longitudinal_e_C_per_m2": 0.08, "largest_longitudinal_d_pC_per_N": 0.9, "largest_shear_d_pC_per_N": 2.8, "size_of_hydrostatic_d_pC_per_N": 0.0, "largest_longitudinal_g_mV_m_per_N": 7.4, "largest_thickness_coupling_k2_percent": 0.0, "largest_shear_thickness_coupling_k2_percent": 0.1, "largest_clamped_film_e31f_C_per_m2": 0.13, "largest_harvesting_figure_GPa": 0.14, "e_C_per_m2": {"e14": -0.12, "e25": -0.04, "e36": -0.03}, "d_pC_per_N": {"d14": -2.8, "d25": -0.9, "d36": -0.8}, "elastic_constants_GPa": {"C11": 145, "C12": 47.1, "C13": 51.5, "C22": 190, "C23": 49.8, "C33": 159, "C44": 43.3, "C55": 48.5, "C66": 44.1}}, "structure": {"cell": {"a": 5.754, "b": 7.335, "c": 9.818}, "sites": [["Ba", "4a", 0.0119, 0.0877, 0.4147], ["Sr", "4a", 0.0152, 0.2508, 0.8031], ["Si", "4a", 0.0152, 0.5261, 0.419], ["O", "4a", 0.0072, 0.4335, 0.5717], ["O", "4a", 0.0622, 0.7434, 0.4304], ["O", "4a", 0.228, 0.9759, 0.1593], ["O", "4a", 0.2345, 0.4371, 0.3357]], "relaxed_in": "r²SCAN", "starting_structure": "a guess, made by putting other elements into another crystal's structure, and relaxing or resizing it with learned potentials"}, "ground_state": {"method": "r²SCAN", "program": "dft", "energy_above_hull_meV_per_atom": 0, "magnetic_order": "none"}, "notes_on_the_results": {"notes": ["The longitudinal e is largest in size along (x, y, z) = (0.58, 0.58, 0.58), at −0.08 C/m². Of that, 0.00 comes from the electrons with the atoms held, and −0.08 from the atoms' shifts, to which the vibration at 130 cm⁻¹ (61% O, 22% Ba and 14% Sr, by kinetic energy) gives −0.07.", "A plate's most nearly longitudinal thickness vibration has a coupling k² of under 0.1%, however the plate is cut. A shear thickness vibration's k² is up to 0.1%, with the normal along (x, y, z) = (0.68, 0.74, 0.00). Its motion is along (x, y, z) = (0.00, 0.00, 1.00), with an e of 0.08 C/m² in size and a stiffness at zero field of 45.7 GPa. The static permittivity along that normal is 12.8.", "In a film that its substrate holds in the plane, the transverse coefficient e₃₁,f, which is the charge on its faces for a stretch in the plane, is up to 0.13 C/m² in size, with the film's normal along (x, y, z) = (0.87, 0.33, 0.36). With that normal, e₃₁,f is +0.13 C/m² for a stretch along (x, y, z) = (0.01, 0.72, −0.69), against −0.05 for one across that. Of the +0.13, −0.01 comes from the electrons with the atoms held, and +0.14 from the atoms' shifts, to which the vibration at 130 cm⁻¹ (61% O, 22% Ba and 14% Sr, by kinetic energy) gives +0.18. The harvesting figure e₃₁,f²/ε is up to 0.14 GPa, with the normal along (x, y, z) = (0.85, 0.36, 0.38), where the film's relative permittivity is 14.0.", "In size, the largest longitudinal d is 0.9 pC/N, along (x, y, z) = (0.58, 0.58, 0.58). The largest voltage coefficient g of a plate with electrodes on its faces, which is d over the free crystal's permittivity, both along its normal, is 7.4 mV m/N, along (x, y, z) = (0.56, 0.60, 0.57). The largest shear coefficient of any cut is 2.8 pC/N in size, with the field along a, and the shear in the plane normal to the field. The crystal isn't polar, so an equal pressure on all sides gives no polarisation."]}, "run_times": {"this_property": ["r²SCAN DFPT Γ-point phonons, permittivity and Born charges with their ground state (28 atoms, 24 k-points, further k-points of its own for the field's response): 99 s on 16 vCPUs (Intel Xeon).", "r²SCAN single point with Berry-phase polarisation (28 atoms, 60 k-points): 21 s on 4 vCPUs (AMD EPYC).", "r²SCAN single point with Berry-phase polarisation, 6 runs (28 atoms, 60 k-points): 10 to 11 s each on 16 vCPUs (AMD EPYC), summing to 63 s.", "Together these used 45 vCPU-minutes."]}}